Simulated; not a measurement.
{"formula": "CuAuZnAl", "space_group": "F-43m", "property": "Mössbauer parameters", "of": {"nucleus": "197Au"}, "method": {"name": "r²SCAN", "program": "dft", "known_error": "In our tests on ten salts, and no alloy, its splittings missed the measured ones by 0.4 mm/s on average, and by as much where they were small."}, "notes": ["The parameters are for atoms at rest. They are calculated with harder PAW data than usual. Velocities are for the γ ray of 77.3 keV.", "The line was fitted to shifts from −1.47 to +2.45 mm/s, so one outside that range may be further off.", "The values leave out spin–orbit coupling."], "values": {"sites": {"Au": {"isomer_shift_mm_per_s": null, "quadrupole_splitting_mm_per_s": 0}}}, "structure": {"cell": {"a": 6.116}, "sites": [["Cu", "4a", 0, 0, 0], ["Au", "4b", 0.5, 0.5, 0.5], ["Zn", "4c", 0.25, 0.25, 0.25], ["Al", "4d", 0.75, 0.75, 0.75]], "relaxed_in": "r²SCAN", "starting_structure": "a calculated one from the Open Quantum Materials Database"}, "ground_state": {"method": "r²SCAN", "program": "dft", "energy_above_hull_meV_per_atom": 73, "magnetic_order": "none"}, "notes_on_the_results": {"notes": ["At Au the isomer shift comes out as +3.34 mm/s.", "By Löwdin's projections, Au's d orbitals hold 9.65 electrons. These counts move charge from anions to cations, so they compare only between sites with like neighbours, and to about 0.03 electron.", "The isomer shift is against a source in Pt, from the density at the nucleus by a straight line that is fitted to the measured shifts of 12 sites. It misses those by nearly a fifth of their range, so the shift isn't given as a value."]}, "run_times": {"this_property": ["r²SCAN single point with electric field gradients, 2 runs (4 atoms, 800 eV cutoff): 37 s (19×19×19 k-mesh) and 81 s (26×26×26 k-mesh) on 4 vCPUs (AMD EPYC).", "r²SCAN single point (4 atoms, 15×15×15 k-mesh): 9 s on 4 vCPUs (AMD EPYC).", "Together these used 8.5 vCPU-minutes."]}}